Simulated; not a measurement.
{"formula": "SrMnO2I", "space_group": "Cmcm", "property": "refractive index and optical absorption", "method": {"name": "r²SCAN+U by independent particles, moved to HSE06's gap, without excitons, local fields, phonons or spin–orbit coupling", "program": "dft", "known_error": "We have no test on magnets, and in our tests on 54 other crystals with direct gaps over 1.2 eV, it missed the refractive index measured below the gap by 3% on average."}, "notes": ["In a magnet one shift for all transitions is crude, and those within an ion's own shell, which colour many such crystals, are missing. If p, d or f levels of I form a band edge, spin–orbit coupling mixes them, which can brighten a weak or forbidden transition, though not one that parity forbids, and can shrink the spread between polarisations.", "Spin–orbit coupling, which is left out, narrows the band gap by an estimated 0.15 eV, and may move the onsets by as much.", "The onsets share the error of HSE06's gap. In our tests on 44 magnetic insulators of 3d metals, HSE06 missed the measured gap, mostly an edge of absorption, by 0.7 eV on average, and was usually too wide.", "The remaining notes are on the crystal's structure and ground state.", "In our tests on oxides, the gap in r²SCAN with a U missed measured ones by 0.5 eV on average, and was about as often too wide as too narrow.", "With spin–orbit coupling a gap in r²SCAN+U is usually too narrow, so it needn't be nearer the real one than the gap without.", "r²SCAN+U can choose the wrong magnetic order, or give one to a crystal that really has none."], "caution": "Some of these results are doubtful; see the notes after them.", "structure": {"cell": {"a": 5.884, "b": 13.241, "c": 5.535}, "sites": [["Sr", "4c", 0, 0.1024, 0.25], ["Mn", "4c", 0, 0.4927, 0.25], ["O", "8e", 0.28, 0, 0], ["I", "4c", 0, 0.7433, 0.25]], "relaxed_in": "r²SCAN+U (U = 1.7 eV on Mn)", "starting_structure": "a calculated one from the Alexandria database"}, "values": {"refractive_index_at_long_wavelengths": 1.96, "electronic_permittivity": 3.84, "refractive_index_at_589_nm": 2.01, "refractive_index_at_589_nm_by_polarisation": {"along a": 2.02, "along b": 1.93, "along c": 2.09}, "birefringence_at_long_wavelengths": 0.147, "birefringence_at_589_nm": 0.162, "abbe_number": 25, "onset_of_direct_absorption_at_1_per_μm_eV": 4.22, "onset_above_band_gap_eV": 0.65, "onset_of_direct_absorption_at_10_per_μm_eV": 4.95, "direct_absorption_at_589_nm_per_μm": 0, "efficiency_of_an_ideal_solar_cell_0.5_μm_thick_by_direct_absorption_percent": 0.4}, "ground_state": {"method": "r²SCAN+U", "program": "dft", "energy_above_hull_meV_per_atom": 0, "magnetic_order": "antiferromagnetic"}, "notes_on_the_results": {"notes": ["Every transition is moved up by 1.03 eV, which makes the least direct gap 3.59 eV, as in HSE06. That is also its band gap, to within 0.02 eV.", "The transition across r²SCAN+U's least direct gap is forbidden or nearly so: its Kane energy 2|p|²/m is under 0.01 eV. The first transition at that point whose mean Kane energy is 1 eV or more lies 1.66 eV higher.", "Direct absorption that is under 1 per μm, but can still matter in a thick piece, begins at the least direct gap of 3.59 eV.", "Some polarisation reaches 1 per μm at 3.70 eV, and at 4.28 eV all of them do, a spread of 0.58 eV. By axis, it is first reached at 3.70 eV along a, 4.28 eV along b and 3.87 eV along c. In between, the strongest absorption falls back to 1.3 per μm, at 4.07 eV.", "Up to 11 eV, the mean ε₂, smoothed by 0.1 eV, has peaks of 3.6 at 5.3 eV and 8.1 at 7.8 eV.", "The order of its spins splits polarisations that the given structure makes alike, so the spread of the onsets is unsure, and the birefringence may owe something to that order."]}, "run_times": {"this_property": ["HSE06 single point with band energies (20 atoms, 18 k-points, bands at 6 k-points, spin-polarised): 42 s on 16 vCPUs (AMD EPYC).", "r²SCAN+U single point with independent-particle optics (20 atoms, 96 k-points, 48-point k-mesh for the optics, 230 bands, k·p interpolation between the k-points, spin-polarised): 88 s on 16 vCPUs (AMD EPYC).", "r²SCAN+U single point with independent-particle optics (20 atoms, 96 k-points, 1 k-point for the optics, 78 empty bands, spin-polarised): 73 s on 16 vCPUs (Intel Xeon).", "Together these used 54 vCPU-minutes."]}}